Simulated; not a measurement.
{"formula": "BaAl2O(BO3)2", "space_group": "R32", "property": "point defect", "of": {"defect": "K on Ba's site"}, "method": {"name": "HSE06 supercell at one k-point, with the atoms held where r²SCAN left them after a search in PBEsol, and corrected for its size", "program": "VASP 6.6.1, with our DFT code for the band gap and the permittivities, and pydefect 0.10.1 for the correction", "known_error": "Only two deep acceptors' levels were checked, which were 0.06 and 0.13 eV deeper than measured; it binds localised holes less deeply than our study in r²SCAN, by up to 2 eV in the widest gaps."}, "notes": ["Charges from +1 to −1 were calculated, in a supercell of 48 atoms whose images lie 10.0 Å apart. There, at one mean-value k-point, away from Γ, VASP relaxed eight defect structures with PBEsol, and then, with r²SCAN, the best at each charge that the defect held. A relaxation stops, often at its first step in the second functional, once it is predicted to gain under 4 meV more in the first or 8 meV in the second, and that gain is counted. One that runs out of steps may have up to 50 meV left. The size correction (after Kumagai and Oba) uses a static permittivity of 4.9 to 6.2 by axis.", "Only the nearest neighbours are listed, so longer bonds may be left out.", "The remaining notes are on the crystal's structure and ground state.", "The gap in r²SCAN is typically 20 to 30% too narrow, by our tests."], "caution": "Some of these results are doubtful; see the notes after them.", "values": {"host_band_gap_eV": 6.39, "stable_charges": [0, -1], "further_charges_may_be_stable": true, "transition_levels": [{"charges": "0/-1", "above_valence_band_eV": null, "below_conduction_band_eV": null}]}, "structure": {"cell": {"a": 5.022, "c": 24.519}, "sites": [["Ba", "3a", 0, 0, 0], ["Al", "6c", 0, 0, 0.4315], ["B", "6c", 0, 0, 0.2632], ["O", "3b", 0, 0, 0.5], ["O", "18f", 0.0269, 0.5748, 0.9328]], "relaxed_in": "r²SCAN", "starting_structure": "a calculated one from the Materials Project"}, "ground_state": {"method": "r²SCAN", "program": "our DFT code", "energy_above_hull_meV_per_atom": 18, "magnetic_order": "none"}, "notes_on_the_results": {"notes": ["VASP then ran HSE06 on two of the defect's structures and on the perfect cell, with the atoms held. Those are the states that were stable in r²SCAN or might become so, and the hybrid hasn't tested any other charge. The valence-band top is the perfect cell's highest level, moved by r²SCAN's step from its k-point to the true top, and the gap of 6.4 eV is HSE06's by our DFT code.", "As the Fermi level rises through the gap, the defect's charge goes from 0 to −1. (0/−1) isn't settled: at a charge of 0, the study in r²SCAN, with self-interaction taken out, traps its hole, and the hybrid binds it less than that study does, and by under 0.6 eV if at all, on a structure from that study. It isn't known whether the defect can turn positive.", "Counting from the valence-band top, the study from r²SCAN's energies, in the same gap, has (0/−1) at 1.52 eV. That study's energy at a charge of 0 isn't plain r²SCAN's, whose self-interaction tends to spread a carrier. The trapped hole's energy is taken from its orbital, as calculated in the same structure without that carrier.", "At a charge of −1, it has 12 O at 2.78 to 3.34 Å and 6 B at 3.38 Å, where Ba had 12 O at 2.75 to 3.27 Å and 6 B at 3.37 Å.", "With self-interaction taken out, the study in r²SCAN traps a hole 1.52 eV from the valence-band top, at a charge of 0. Methods can differ by half an eV or more on such a carrier, even on one structure.", "These further numbers aren't settled. A state at a charge of 0 isn't counted, since a carrier is bound less than in r²SCAN with its self-interaction taken out. If it is counted, then by HSE06's own states, at 0 and −1, (0/−1) lies 0.45 eV above the valence-band top. The energy of so spread a hole depends on the cell. At its one k-point, the perfect crystal's highest filled level lies 0.00 eV below the valence-band top, and the hole gains up to 0.18 eV by exchange with itself.", "No starting structure put a second hole into the first one's distortion, so a state with two may lie lower than any here, which would deepen its level or add one.", "HSE06 often makes so wide a gap too narrow, by a few tenths of an eV or, in the widest, by over 2 eV, so levels may lie further from one edge or both than is given, and one just inside the true gap may be missed."]}, "run_times": {"this_property": ["Our DFT code, r²SCAN single point (12 atoms, 64 k-points): 7 s on 4 vCPUs (AMD EPYC).", "Our DFT code, HSE06 single point with band energies (12 atoms, 32 k-points, bands at 1 k-point): 22 s on 16 vCPUs (AMD EPYC).", "Our DFT code, r²SCAN single point with band energies (12 atoms, 108 k-points, bands at 4 k-points): 10 s on 4 vCPUs (AMD EPYC).", "Our DFT code, r²SCAN DFPT Γ-point phonons, permittivity and Born charges with their ground state (12 atoms, 64 k-points, further k-points of its own for the field's response): 19 s on 16 vCPUs (AMD EPYC).", "pydefect, finite-size charge corrections, 19 runs: 2 to 4 s each on 4 vCPUs, summing to 50 s.", "Its runs, timed or not, include those on the perfect crystal, and the semilocal search for the defect's structures."]}}